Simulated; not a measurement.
{"material": "amorphous Si₆₇Ca₃₃ oxynitride with 18% N", "nominal_atomic_percent": {"Ca": 13.03, "N": 10.89, "O": 49.62, "Si": 26.46}, "how_its_cells_were_made": "The learned potential PET-MAD-S 1.6 cooled 6 melts of about 101 atoms (starting temperature 3700 to 4100 K) at 82 to 91 K/ps, with its pressure corrected to DFT's, to 45% of their starting temperature, and then to 300 K in a few ps. VASP, in r²SCAN+rVV10 without spin, then relaxed each glass's atoms and volume at 0 K. Springs kept the hot anions from pairing. So fast a quench leaves more disorder than a real glass has, and the composition may really crystallise or unmix.", "cell": "Number 5 of 6. One cell's values scatter about the glass's.", "atoms_in_the_cell": {"Ca": 13, "N": 10, "O": 50, "Si": 26}, "structure": {"method": "A learned potential's quench, last relaxed in r²SCAN+rVV10 by our DFT code.", "cubic_cell_side_angstrom": 10.987, "positions_angstrom": {"Ca": [[7.0, 0.81, 5.98], [7.32, 4.48, 1.37], [4.99, 7.27, 0.81], [0.71, 3.16, 1.38], [5.06, 3.6, 3.8], [0.58, 0.9, 5.36], [10.63, 8.57, 9.2], [1.54, 0.83, 8.87], [8.42, 6.66, 6.74], [8.37, 0.93, 2.71], [9.6, 3.87, 9.37], [0.64, 10.59, 1.95], [4.82, 10.67, 10.77]], "N": [[2.48, 4.33, 0.34], [0.35, 3.4, 4.27], [1.21, 7.64, 10.8], [4.69, 4.05, 9.67], [9.12, 7.27, 0.13], [6.56, 3.17, 5.52], [6.47, 9.42, 6.51], [6.57, 10.5, 4.0], [2.39, 10.58, 3.97], [8.09, 8.34, 8.76]], "O": [[2.79, 2.19, 4.5], [4.38, 9.67, 2.33], [10.35, 7.71, 6.97], [1.47, 2.15, 7.15], [4.96, 4.86, 1.72], [10.96, 8.37, 4.38], [6.05, 1.53, 9.81], [2.97, 6.52, 1.75], [2.06, 1.4, 2.03], [10.84, 10.67, 10.25], [10.94, 4.22, 6.97], [3.6, 9.84, 6.84], [0.08, 6.0, 5.11], [5.47, 9.3, 8.69], [10.14, 10.76, 3.81], [8.76, 1.78, 4.96], [6.46, 4.86, 7.81], [8.73, 1.48, 10.09], [2.13, 4.35, 8.57], [6.8, 8.24, 1.41], [7.34, 3.89, 10.19], [5.11, 2.46, 7.61], [4.66, 7.46, 6.61], [9.81, 4.54, 0.67], [2.72, 4.25, 3.06], [1.86, 8.64, 2.29], [0.98, 10.36, 7.08], [6.37, 0.25, 1.41], [4.59, 1.17, 3.08], [2.11, 8.58, 8.57], [9.25, 8.93, 2.35], [7.59, 3.21, 3.11], [0.17, 2.29, 10.11], [3.72, 8.77, 10.69], [8.49, 8.79, 4.92], [10.12, 1.24, 1.31], [7.55, 0.03, 8.29], [8.89, 5.88, 8.81], [6.56, 6.33, 10.08], [7.67, 2.52, 7.87], [6.21, 7.66, 4.52], [0.27, 6.43, 1.96], [8.94, 4.49, 5.24], [1.81, 7.93, 6.09], [3.67, 8.01, 4.19], [2.35, 4.32, 5.87], [3.43, 6.4, 9.69], [8.62, 6.33, 2.3], [3.56, 1.37, 9.63], [4.7, 5.52, 4.71]], "Si": [[6.39, 3.38, 7.12], [1.55, 3.73, 7.19], [6.88, 9.1, 4.85], [10.23, 1.1, 10.69], [4.73, 7.05, 4.98], [10.59, 4.47, 5.33], [2.08, 9.2, 7.05], [4.92, 8.96, 7.14], [2.0, 3.64, 4.41], [1.55, 7.29, 1.39], [9.7, 9.23, 3.91], [6.24, 4.81, 9.47], [8.03, 3.19, 4.69], [5.55, 10.82, 2.71], [8.14, 6.97, 9.71], [8.29, 7.84, 1.58], [3.07, 9.21, 3.3], [3.32, 4.9, 1.66], [3.09, 4.78, 9.84], [7.5, 1.45, 9.1], [9.88, 6.05, 1.18], [2.95, 1.04, 3.33], [7.06, 9.45, 8.16], [0.3, 7.49, 5.71], [2.63, 7.85, 9.95], [4.72, 2.38, 9.22]]}}, "density": {"method": "The volume that VASP's r²SCAN+rVV10 gave after the learned potential's quench.", "known_error": "It was 4% from the measured density (root mean square) in 45 oxide glasses and dense films.", "g_per_cm3": 2.74}, "thermal_conductivity": {"method": "Calculated by the harmonic theory of Allen and Feldman, in r²SCAN+rVV10 without spin, by our plane-wave PAW DFT code. That relaxed the cell's atoms again at its volume, to 0.003 eV/Å, and found its force constants by perturbation theory, at 500 eV and Γ. They were interpolated to 4×4×4 wavevectors, with the long-ranged forces of the Born charges. A mode's diffusivity sums its couplings to the others by the heat flux, and we gave that sum's delta function a Gaussian's standard deviation of 1.4 meV, which is four spacings of the lower half of the modes. The modes have Bose–Einstein statistics, and the structure is frozen at every temperature. Anharmonicity, the long free paths of sound waves, any electrons' heat and a film's interfaces are left out.", "known_error": "It usually reads low, and it failed its check on films. For about 55 bulk oxide glasses at room temperature, it gave a median 0.8 of the measured value, and 0.65 to 1.1 for eight in ten. About a quarter of those were measured as diffusivities, which we multiplied by our own heat capacities. For 19 oxide and nitride films the median was 0.8 too, but that range was 0.5 to 1.6, and it predicted the changes between one laboratory's films no better than assuming none. In–Zn and In–Ga–Zn oxides read 0.45 to 0.75, and no oxide of Hf or Zr could be checked. Other temperatures are nearly unchecked, and the cold values can be much lower still, as Si₃N₄'s was at 100 K.", "at_300_k_w_per_m_k": 0.872, "along_x_y_and_z_at_300_k_w_per_m_k": [0.871, 0.91, 0.835], "by_temperature_w_per_m_k": {"100 K": 0.454, "150 K": 0.623, "200 K": 0.736, "250 K": 0.815, "300 K": 0.872, "400 K": 0.949, "500 K": 0.996, "600 K": 1.03}}, "dielectric_response": {"method": "Perturbation theory in r²SCAN+rVV10 by our DFT code, on a shifted 2×2×2 mesh, with the ions' part from the harmonic modes at Γ. One soft mode can dominate that part in a cell.", "known_error": "These weren't themselves checked against measurements. In 356 oxide cells both constants were a median 2% above those of a method in VASP, whose static constant erred by about 25% against measured oxides. That one was 1.6 to 1.8 times too high for five of nine films with much La or Zr, and only 0.4 to 0.6 of the four highest measured constants, those of Nb₂O₅, SrTa₂O₆, LaLuO₃ and a bismuth borate.", "electronic_dielectric_constant": 2.77, "static_dielectric_constant": 7.76, "mean_born_charges_e": {"Ca": 2.36, "N": -2.08, "O": -1.8, "Si": 3.07}}, "run_times": ["r²SCAN+rVV10 relaxation, perturbation theory with a field and Allen–Feldman sums in our DFT code (99 atoms): 425 s on 16 vCPUs (AMD EPYC)."]}